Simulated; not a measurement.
{"formula": "Ba4PdIn", "space_group": "C2/c", "property": "electric field gradients and quadrupole couplings", "method": {"name": "r²SCAN", "program": "our DFT code", "known_error": "In our tests on 74 crystals, none a known magnet or with a U, 83 quadrupole couplings lay typically 10% from the measured ones, but small ones can be far off, and in four salts with nearly degenerate d orbitals Fe's Mössbauer splittings were mostly 1.6 to 3 times too large."}, "notes": ["The gradients are for atoms at rest. Vzz is the tensor's principal value of largest size. A coupling is the size of eQVzz/h, for the isotope's tabulated quadrupole moment Q (Stone, IAEA, INDC(NDS)-0833, 2021). A site's number counts its element's sites in the structure's order.", "Spin–orbit coupling is left out, which can move the gradients at and beside In. In our tests it moved some heavy elements' by next to nothing, and Bi's in Bi₂Se₃ by over half.", "The gradient at Pd is what is left of large parts that cancel. In our repeats of gradients over 0.3 × 10²¹ V/m² that passed our other checks, our DFT code's and VASP's sizes differed by over a quarter at 3 of 36 sites of Pd and 12 of 55 of Pt.", "The gradients are those of the magnetic state, whose order, uneven filling of the orbitals or slight distortion can give a site a gradient or an asymmetry that the structure's symmetry forbids. Where it makes a site's atoms differ, the largest is given. An NQR line leaves out the hyperfine field of that order, which would split it."], "caution": "Some of these results are doubtful; see the notes after them.", "values": {"sites": {"Ba1": {"Vzz_1e21_V_per_m2": -4.03, "asymmetry": 0.92, "isotope": "137Ba", "quadrupole_coupling_size_MHz": 23.0, "highest_NQR_line_MHz": 13.0}, "Ba2": {"Vzz_1e21_V_per_m2": -7.16, "asymmetry": 0.76, "isotope": "137Ba", "quadrupole_coupling_size_MHz": 40.9, "highest_NQR_line_MHz": 22.3}, "Pd": {"Vzz_1e21_V_per_m2": -4.37, "asymmetry": 0.29, "isotope": "105Pd", "quadrupole_coupling_size_MHz": 69.7, "highest_NQR_line_MHz": 20.6}, "In": {"Vzz_1e21_V_per_m2": 10.4, "asymmetry": 0.34, "Vzz_axis": "at 58° to its shortest bond (to Ba)", "isotope": "115In", "quadrupole_coupling_size_MHz": 193, "highest_NQR_line_MHz": 31.9}}}, "structure": {"cell": {"a": 10.551, "b": 15.316, "c": 7.592, "beta": 121.41}, "sites": [["Ba", "8f", 0.1178, 0.173, 0.0869], ["Ba", "8f", 0.2102, 0.4372, 0.2891], ["Pd", "4e", 0, 1, 0.25], ["In", "4e", 0, 0.6351, 0.25]], "relaxed_in": "r²SCAN", "starting_structure": "a calculated one from the Alexandria database"}, "ground_state": {"method": "r²SCAN", "program": "our DFT code", "energy_above_hull_meV_per_atom": 53, "magnetic_order": "ferromagnetic", "kind_of_order_is_decided_in_this_method": false}, "notes_on_the_results": {"notes": ["By Löwdin's projections, In's p orbital along the axis of Vzz holds 0.77 electrons, and the two across it 0.83 each on average. These counts move charge from anions to cations, so they compare only between sites with like neighbours, and to about 0.03 electron. In our tests an imbalance of under 0.2 electron followed the gradient poorly.", "At Ba1, Ba2 and Pd, a coarser mesh of k-points may change the gradient by up to a quarter, or by 0.04 × 10²¹ V/m² where it is small.", "Where the asymmetry is near 1, Vzz's sign and axis say little.", "The remaining notes are on the crystal's structure and ground state.", "DFT often gives a metal weak moments that the real one lacks, so this one's may not be real."]}, "run_times": {"this_property": ["Our DFT code, r²SCAN single point with electric field gradients, 2 runs (12 atoms, spin-polarised): 72 s (160 k-points) and 2.3 min (360 k-points) on 16 vCPUs (AMD EPYC).", "Our DFT code, r²SCAN single point (12 atoms, 160 k-points, spin-polarised): 1.7 min on 16 vCPUs (AMD EPYC).", "Together these used 83 vCPU-minutes."]}}